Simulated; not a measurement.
{"formula": "Sr2Cu3AuGe4", "space_group": "P-4m2", "property": "Bader charges", "method": {"name": "r²SCAN, with Bader's analysis of the density", "program": "our DFT code", "known_error": "In our tests on over 100 crystals, our DFT code's and VASP's mean charges of an element differed by 0.01 e in the median, and by about 0.3 e at most, in perchlorates, where our DFT code's match a calculation with all the electrons."}, "notes": ["Sites are numbered by element in the order of the structure's list, and are given only where an element's atoms differ by 0.05 e or more.", "A Bader charge is not an oxidation state: in a salt it's usually smaller, and in an alloy it also counts how the atoms share the space.", "Our own script averages the atoms' charges, and gives any maximum of the density on a bond between two like atoms of a non-metal or metalloid to those atoms.", "Electrons between the atoms, as in an electride, count as an atom's unless the density has a maximum there.", "The values leave out spin–orbit coupling."], "structure": {"cell": {"a": 4.309, "c": 10.298}, "sites": [["Sr", "2g", 0, 0.5, 0.2516], ["Cu", "1a", 0, 0, 0], ["Cu", "2g", 0, 0.5, 0.6239], ["Au", "1b", 0.5, 0.5, 0], ["Ge", "1c", 0.5, 0.5, 0.5], ["Ge", "1d", 0, 0, 0.5], ["Ge", "2g", 0, 0.5, 0.8631]], "relaxed_in": "r²SCAN", "starting_structure": "a calculated one from the Alexandria database"}, "values": {"mean_charges_e": {"Sr": 1.39, "Cu": -0.22, "Au": -0.83, "Ge": -0.32}, "charges_of_unlike_sites_e": {"Cu1": -0.04, "Cu2": -0.3}, "mean_basin_volumes_Å3": {"Sr": 18.0, "Cu": 16.1, "Au": 23.7, "Ge": 20.8}}, "ground_state": {"method": "r²SCAN", "program": "our DFT code", "energy_above_hull_meV_per_atom": 53, "magnetic_order": "none"}, "run_times": {"this_property": ["Our DFT code, r²SCAN single point with Bader charges (10 atoms, 486 k-points): 53 s on 4 vCPUs (AMD EPYC)."]}}